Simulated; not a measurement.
{"formula": "Cs2Co(SO4)2·6H2O", "space_group": "P2_1/c", "property": "band gap", "method": {"name": "HSE06, without phonons or spin–orbit coupling", "program": "dft", "known_error": "In our tests on 44 magnetic insulators of 3d metals, HSE06 missed the measured gap, mostly an edge of absorption, by 0.7 eV on average, and was usually too wide."}, "notes": ["Excitations within a partly filled d shell can absorb light far below this gap.", "Coordinates of k are in the reciprocal axes of the conventional cell.", "The remaining notes are on the crystal's structure and ground state.", "r²SCAN+U can choose the wrong magnetic order, or give one to a crystal that really has none."], "caution": "The crystal's structure or ground state is in some doubt; see the notes after the results.", "structure": {"cell": {"a": 6.368, "b": 12.837, "c": 9.273, "beta": 107.55}, "sites": [["Cs", "4e", 0.3587, 0.1439, 0.6326], ["Co", "2a", 0, 0, 0], ["H", "4e", 0.0168, 0.6822, 0.6513], ["H", "4e", 0.0705, 0.5961, 0.7769], ["H", "4e", 0.0865, 0.13, 0.2363], ["H", "4e", 0.317, 0.1015, 0.21], ["H", "4e", 0.3079, 0.6411, 0.519], ["H", "4e", 0.3377, 0.5597, 0.4036], ["S", "4e", 0.2577, 0.6451, 0.1027], ["O", "4e", 0.0107, 0.1089, 0.8299], ["O", "4e", 0.0585, 0.6823, 0.1397], ["O", "4e", 0.1592, 0.1138, 0.1599], ["O", "4e", 0.1944, 0.5775, 0.9675], ["O", "4e", 0.2964, 0.566, 0.4968], ["O", "4e", 0.3855, 0.7357, 0.0767], ["O", "4e", 0.3992, 0.584, 0.2325]], "relaxed_in": "r²SCAN+U (U = 2.3 eV on Co)", "starting_structure": "a measured one from the Crystallography Open Database"}, "values": {"band_gap_eV": 5.13, "gap_type": "direct", "valence_top_at": "zone-boundary point k = (0.5, 0.5, −0.5)", "conduction_bottom_at": "zone-boundary point k = (0.5, 0.5, −0.5)", "least_direct_gap_eV": 5.13, "sizes_of_the_largest_moments_within_atomic_spheres_μB": {"Co": 2.66}}, "ground_state": {"method": "r²SCAN+U", "program": "dft", "energy_above_hull_meV_per_atom": 0, "band_gap_eV": 4.03, "magnetic_order": "ferromagnetic", "kind_of_order_is_decided_in_this_method": false}, "notes_on_the_results": {"notes": ["Both edges belong to the minority spin.", "The valence bands are as high at the zone-boundary point k = (0.5, 0, 0), to within 0.01 eV.", "The remaining notes are on the crystal's structure and ground state.", "The magnetic order is undecided, since the lowest states are too close to rank with confidence."]}, "run_times": {"this_property": ["HSE06 single point with band energies (62 atoms, 8 k-points, bands at 5 k-points, spin-polarised): 75 s on 32 vCPUs (AMD EPYC)."]}}